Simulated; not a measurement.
{"formula": "Sr3RhPd", "space_group": "P2_1/c", "property": "Bader charges", "method": {"name": "r²SCAN, with Bader's analysis of the density", "program": "our DFT code", "known_error": "In our tests on over 100 crystals, our DFT code's and VASP's mean charges of an element differed by 0.01 e in the median, and by about 0.3 e at most, in perchlorates, where our DFT code's match a calculation with all the electrons."}, "notes": ["A Bader charge is not an oxidation state: in a salt it's usually smaller, and in an alloy it also counts how the atoms share the space.", "Our own script averages the atoms' charges, and gives any maximum of the density on a bond between two like atoms of a non-metal or metalloid to those atoms.", "Electrons between the atoms, as in an electride, count as an atom's unless the density has a maximum there."], "caution": "The crystal's structure or ground state is in some doubt; see the notes after the results.", "values": {"mean_charges_e": {"Sr": 1.2, "Rh": -1.86, "Pd": -1.73}, "mean_basin_volumes_Å3": {"Sr": 23.9, "Rh": 41.1, "Pd": 43.7}}, "structure": {"cell": {"a": 9.572, "b": 7.755, "c": 8.943, "beta": 109.33}, "sites": [["Sr", "4e", 0.0501, 0.019, 0.217], ["Sr", "4e", 0.2875, 0.6605, 0.1133], ["Sr", "4e", 0.3423, 0.1964, 1.0075], ["Rh", "4e", 0.0585, 0.1513, 0.5373], ["Pd", "4e", 0.409, 0.5279, 0.8419]], "relaxed_in": "r²SCAN", "starting_structure": "a calculated one from the Alexandria database"}, "ground_state": {"method": "r²SCAN", "program": "our DFT code", "energy_above_hull_meV_per_atom": 45, "magnetic_order": "ferromagnetic", "kind_of_order_is_decided_in_this_method": false}, "notes_on_the_results": {"notes": ["The remaining notes are on the crystal's structure and ground state.", "The magnetic order is undecided, since the lowest states are too close to rank with confidence. DFT often gives a metal weak moments that the real one lacks, so this one's may not be real."]}, "run_times": {"this_property": ["Our DFT code, r²SCAN single point with Bader charges (20 atoms, 150 k-points, spin-polarised): 95 s on 16 vCPUs (AMD EPYC)."]}}